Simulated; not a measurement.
{"series": "Co(Me-amd)2* (Me-amd is N,N'-dimethylacetamidinate, C4H9N2), on the clean faces of conductors", "what_changes": "the face", "about": "These values are gathered from the members' own records, and the series may have further members that aren't given here. A pair of members is compared in the methods that have both. The methods disagree on it if two put it in opposite orders, each by more than any stated margin, and it's otherwise too close to tell if one is within that margin. Signs are counted likewise. A percentage is null where the mean size is within the margin. Agreement between methods doesn't show that they're right.", "quantities": [{"quantity": "the energy of Co(Me-amd)2(g) → Co(Me-amd)2*, in eV", "methods_and_checks": ["Plane-wave PAW DFT. rev-vdW-DF2 made the structures and vibrations, from starts that learned potentials proposed, and r²SCAN+rVV10, optB88-vdW and RPBE are single points on those structures. optB88-vdW is close kin to rev-vdW-DF2, so their agreement shows little, and RPBE has no dispersion, so it binds large fragments too weakly. A star marks what is adsorbed. Each fragment is alone in its cell on a clean face, where a film that grows is crowded and rough. Energies are electronic, with no zero-point energy unless they say so. Against 9 binding energies of H, O and small molecules on Ru, Rh and Ir, derived from measurements, the mean absolute error was 0.33 eV (29% of the mean size) in rev-vdW-DF2, 0.49 (43%) in r²SCAN+rVV10, 0.33 (29%) in optB88-vdW and 0.29 (25%) in RPBE. In rev-vdW-DF2, all of them were too strong. RPBE's error is mostly that of NH₃ and two alkanes, which it binds too weakly or not at all. In rev-vdW-DF2, 7 differences between them of over 0.2 eV (0.61 on average) were 25% off, and 100% had the right sign. So rev-vdW-DF2 missed our pass mark (0.2 eV and 25%, with differences under 50% off and 85% right in sign). Trends between faces are barely tested. No measured case had a halogen, a precursor or a large ligand, or was on Mo or a compound. In all 26 whole reactions that were checked against tabulated enthalpies (of metal halides, carbonyls and RuO₄), all four methods put the way from the gaseous precursor to the film too far uphill, by a mean 1.6 to 1.9 eV a molecule (47% to 57% of the mean size). Their spread doesn't show this error, and how it's shared among the steps is unknown."], "members": [{"member": "Co(0001)", "note": "It changes the cell's moment by -1.3 μB in rev-vdW-DF2, but by +1.2 in r²SCAN+rVV10, so their magnetic states may differ. Each method takes the free molecule at its own lowest spin, with 1 unpaired electron in rev-vdW-DF2, but 3 in r²SCAN+rVV10. On the surface they all began from rev-vdW-DF2's spin, so one that favours another may bind it too weakly, by up to several tenths of an eV.", "rev-vdW-DF2": -3.46, "r²SCAN+rVV10": -3.56, "optB88-vdW": -3.42, "RPBE": 0.11}, {"member": "CoAl(110)", "note": "Each method takes the free molecule at its own lowest spin, with 1 unpaired electron in rev-vdW-DF2, but 3 in r²SCAN+rVV10. On the surface they all began from rev-vdW-DF2's spin, so one that favours another may bind it too weakly, by up to several tenths of an eV.", "rev-vdW-DF2": -3.69, "r²SCAN+rVV10": -3.92, "optB88-vdW": -3.6, "RPBE": -0.7}, {"member": "CoSi(100)", "note": "It has a moment, but r²SCAN+rVV10 would make the whole slab a magnet. So that method ran without spin, and its energy includes rev-vdW-DF2's change with spin, of -0.06 eV. The solid metal has r²SCAN+rVV10's own change with spin, which is larger than rev-vdW-DF2's. So no energy against it is given in that method where the surface takes rev-vdW-DF2's. Each method takes the free molecule at its own lowest spin, with 1 unpaired electron in rev-vdW-DF2, but 3 in r²SCAN+rVV10. On the surface they all began from rev-vdW-DF2's spin, so one that favours another may bind it too weakly, by up to several tenths of an eV.", "rev-vdW-DF2": -4.86, "r²SCAN+rVV10": -4.98, "optB88-vdW": -4.9, "RPBE": -2.43}, {"member": "CoSi₂(110)", "note": "Each method takes the free molecule at its own lowest spin, with 1 unpaired electron in rev-vdW-DF2, but 3 in r²SCAN+rVV10. On the surface they all began from rev-vdW-DF2's spin, so one that favours another may bind it too weakly, by up to several tenths of an eV.", "rev-vdW-DF2": -3.51, "r²SCAN+rVV10": -3.77, "optB88-vdW": -3.5, "RPBE": -0.51}, {"member": "CoSi₂(111)", "note": "Each method takes the free molecule at its own lowest spin, with 1 unpaired electron in rev-vdW-DF2, but 3 in r²SCAN+rVV10. On the surface they all began from rev-vdW-DF2's spin, so one that favours another may bind it too weakly, by up to several tenths of an eV.", "rev-vdW-DF2": -4.1, "r²SCAN+rVV10": -4.21, "optB88-vdW": -4.09, "RPBE": -1.79}], "agreement": {"margin": 0.05, "all methods but RPBE": {"on_each_member's_sign": {"agree": 5, "disagree": 0}, "on_each_pair's_order": {"agree": 9, "disagree": 0, "too_close_to_tell": 1}}, "all methods": {"on_each_member's_sign": {"agree": 4, "disagree": 1}, "on_each_pair's_order": {"agree": 9, "disagree": 0, "too_close_to_tell": 1}}, "r²SCAN+rVV10 against rev-vdW-DF2": {"on_each_member's_sign": {"agree": 5, "disagree": 0}, "on_each_pair's_order": {"agree": 9, "disagree": 0, "too_close_to_tell": 1}, "mean_difference": -0.164, "mean_absolute_difference_as_percent_of_the_mean_size": 4.2, "mean_absolute_difference_in_changes_between_members_as_percent_of_their_mean_size": 13.0}, "optB88-vdW against rev-vdW-DF2": {"on_each_member's_sign": {"agree": 5, "disagree": 0}, "on_each_pair's_order": {"agree": 9, "disagree": 0, "too_close_to_tell": 1}, "mean_difference": 0.022, "mean_absolute_difference_as_percent_of_the_mean_size": 1.0, "mean_absolute_difference_in_changes_between_members_as_percent_of_their_mean_size": 8.6}, "RPBE against rev-vdW-DF2": {"on_each_member's_sign": {"agree": 4, "disagree": 1}, "on_each_pair's_order": {"agree": 9, "disagree": 0, "too_close_to_tell": 1}, "mean_difference": 2.86, "mean_absolute_difference_as_percent_of_the_mean_size": 72.9, "mean_absolute_difference_in_changes_between_members_as_percent_of_their_mean_size": 91.2}}}]}